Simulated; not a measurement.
{"formula": "BeGeSb2", "space_group": "I-42d", "property": "lattice thermal conductivity", "of": {"temperature_K": 300}, "method": {"name": "the phonons' Boltzmann equation with three-phonon, four-phonon and isotope scattering, and wave-like tunnelling between branches, on forces from r²SCAN+rVV10", "program": "The DFT code, phono3py 4.13 and FourPhonon 1.3, with our own scripts for the force constants", "known_error": "In our test of r²SCAN near 300 K on 44 crystals that are bonded in three dimensions, it lay typically 13% above single crystals' measured values and 50% above polycrystals', and one in ten was off by a factor of 2."}, "notes": ["The crystal is taken as perfectly ordered, and any mixing of its elements on one kind of site, as in a solid solution, would usually lower the conductivity, and greatly if their masses differ widely.", "The conductivity is a mean over directions, for the perfect lattice as it is at 0 K, whether or not that survives to this temperature.", "The force constants were fitted to the forces in 140 randomly displaced supercells, without the long-range forces of Born charges, for which the crystal's gap in r²SCAN+rVV10 is too narrow.", "The strongest bonds set the cubic forces' share, which says little of a loosely held atom.", "The carriers' medians are weighted by the heat that each mode carries, and that of the free path needn't be the product of the other two. These medians follow whichever modes still carry the heat, so more scattering can raise them.", "Branches are counted from the lowest at each wavevector.", "The phonons' mesh has 1,210 wavevectors, and a listed mode's share of the heat is that of all its equivalent wavevectors together. The modes nearest Γ also stand for the longer waves that the mesh misses, so their shares, and those of the lowest frequencies, depend on the mesh.", "The grains' walls are taken to scatter every phonon. The values by axis within one grain have the bulk crystal's tunnelling.", "Wavevectors q are in the reciprocal axes of the conventional cell.", "The values leave out spin–orbit coupling.", "The remaining notes are on the crystal's structure and ground state.", "With spin–orbit coupling a gap in r²SCAN+rVV10 is usually too narrow, so it needn't be nearer the real one than the gap without."], "caution": "The crystal's structure or ground state is in some doubt; see the notes after the results.", "values": {"conductivity_W_per_m_K": 37, "conductivity_by_axis_W_per_m_K": {"a": 38, "b": 38, "c": 36}, "isotopically_pure_conductivity_W_per_m_K": 39, "conductivity_in_100_nm_grains_W_per_m_K": 9.8, "conductivity_by_axis_within_one_100_nm_grain_W_per_m_K": {"a": 10, "b": 10, "c": 8.9}, "frequency_below_which_heat_is_carried_in_100_nm_grains_cm-1": {"50%": 66, "90%": 113}, "percent_of_heat_by_the_lowest_three_branches_in_100_nm_grains": 52, "lattice_thermal_diffusivity_mm2_per_s": 26, "isochoric_heat_capacity_MJ_per_m3_K": 1.46, "heat_carriers": {"median_free_path_nm": 460, "median_speed_km_per_s": 2.3, "median_lifetime_ps": 190, "percent_of_heat_capacity_that_carries_half_the_heat": 1.1}, "frequency_below_which_heat_is_carried_cm-1": {"50%": 44, "90%": 98}, "percent_of_heat_by_frequency_cm-1": {"0 to 20": 9, "20 to 40": 31, "40 to 60": 37, "60 to 80": 8, "80 to 100": 7, "100 to 120": 6, "over 120": 3}, "percent_of_heat_by_branch": {"1": 30, "2": 25, "3": 26, "4": 2, "5": 2, "6": 2, "7 to 24": 13}, "modes_that_carry_the_most_heat": [{"branch": 3, "at": "q = (1/11, 0, 0)", "equivalent_wavevectors": 4, "frequency_cm-1": 22, "speed_km_per_s": 4.2, "lifetime_ps": 880, "percent_of_heat": 5.1}, {"branch": 1, "at": "q = (1/11, 0, 1/5)", "equivalent_wavevectors": 8, "frequency_cm-1": 18, "speed_km_per_s": 2.3, "lifetime_ps": 1400, "percent_of_heat": 4.3}, {"branch": 3, "at": "q = (0, 0, 1/5)", "equivalent_wavevectors": 2, "frequency_cm-1": 24, "speed_km_per_s": 4.3, "lifetime_ps": 1000, "percent_of_heat": 3.3}, {"branch": 3, "at": "q = (1/11, 1/11, 0)", "equivalent_wavevectors": 4, "frequency_cm-1": 34, "speed_km_per_s": 4.4, "lifetime_ps": 470, "percent_of_heat": 2.6}, {"branch": 3, "at": "q = (1/11, 1/11, 1/5)", "equivalent_wavevectors": 8, "frequency_cm-1": 44, "speed_km_per_s": 4.6, "lifetime_ps": 200, "percent_of_heat": 2.1}, {"branch": 3, "at": "q = (1/11, 0, 1/5)", "equivalent_wavevectors": 8, "frequency_cm-1": 35, "speed_km_per_s": 4.3, "lifetime_ps": 180, "percent_of_heat": 2.0}, {"branch": 1, "at": "q = (1/11, 1/11, 0)", "equivalent_wavevectors": 4, "frequency_cm-1": 16, "speed_km_per_s": 2.2, "lifetime_ps": 1200, "percent_of_heat": 1.7}, {"branch": 1, "at": "q = (2/11, 1/11, 0)", "equivalent_wavevectors": 8, "frequency_cm-1": 28, "speed_km_per_s": 2.6, "lifetime_ps": 550, "percent_of_heat": 1.7}], "heat_capacity_weighted_anharmonic_linewidth_percent_of_frequency": 0.36, "cubic_forces_at_classical_thermal_displacements_percent_of_harmonic": 16, "four_phonon_percent_of_heat_carrying_phonons_scattering": 10, "tunnelling_percent_of_conductivity": 0}, "structure": {"cell": {"a": 5.845, "c": 11.744}, "sites": [["Be", "4a", 0, 0, 0], ["Ge", "4b", 0, 0, 0.5], ["Sb", "8d", 0.22, 0.25, 0.125]], "relaxed_in": "r²SCAN+rVV10", "starting_structure": "a calculated one from the Alexandria database"}, "ground_state": {"method": "r²SCAN+rVV10", "program": "dft", "energy_above_hull_meV_per_atom": 15, "magnetic_order": "none"}, "notes_on_the_results": {"notes": ["The conductivity would be 12% higher without four-phonon scattering, and unchanged in the relaxation-time approximation.", "Our own correction for the longest sound waves, which phono3py's mesh samples poorly, gives 11% of the conductivity.", "By the fitted force constants, the lowest optical mode at Γ is 70 cm⁻¹, moving the atoms mostly perpendicular to c, with 72% of its kinetic energy on Sb and 26% on Ge; and the lowest mode of the waves that double the cell, at q = (1/2, 1/2, 0), is 53 cm⁻¹, moving the atoms mostly perpendicular to c, with 74% of its kinetic energy on Sb and 25% on Ge.", "A separate calculation of its harmonic spectrum, by frozen waves, found no imaginary mode at its own wavevectors.", "The remaining notes are on the crystal's structure and ground state.", "In r²SCAN+rVV10, a gap as narrow as this crystal's is often half the real one, or less."]}, "run_times": {"this_property": ["Drawing of randomly displaced supercells: 1 s on 4 vCPUs (AMD EPYC).", "r²SCAN+rVV10 single point, 144 runs: from 10 s (24 atoms, 32 k-points) to 61 s (40 atoms, 30 k-points) on 16 vCPUs, summing to 53 min.", "phono3py and FourPhonon, phonon Boltzmann transport with three-phonon scattering and randomly sampled four-phonon processes, after a fit of force constants to given forces (8 atoms, 1,210 three-phonon q-points): 5.4 min on 16 vCPUs (AMD EPYC).", "Together these used 16 vCPU-hours."]}}